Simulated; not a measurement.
{"formula": "Ca4Ti3O10", "space_group": "Pbca", "property": "vacancy", "of": {"defect": "Ti vacancy", "site": ["Ti", "8c", 0.0005, 0.0082, 0.8578], "charge": 0}, "method": {"name": "r²SCAN supercell, relaxed in a fixed cell", "program": "dft", "known_error": "In 25 pure metals the vacancy's energy was 0.3 eV from the measured one on average and up to 1.1 eV off, and five vacancies other than O's in compounds with a gap were 0.2 to 1.1 eV too low; no alloy or metallic compound was checked, and of magnetic compounds only two oxides, whose O vacancies were 0.3 and 0.9 eV too high."}, "notes": ["Those differ slightly, which adds to the error of any difference between the runs, and can by itself fail a check.", "It is in a supercell of 272 atoms that repeats every 10.9 Å.", "In the compound the chemical potential of Ti is at most its element's, and wherever it is lower, the vacancy costs less by as much.", "Only the neutral defect was calculated, though in a crystal with a gap a charged one may cost less.", "An element's sites are numbered in the order in which the structure lists them.", "The remaining notes are on the crystal's structure and ground state.", "The gap in r²SCAN is typically 20 to 30% too narrow, by our tests."], "structure": {"cell": {"a": 5.392, "b": 5.453, "c": 27.007}, "sites": [["Ca", "8c", 0.0056, 0.0391, 0.4304], ["Ca", "8c", 0.0073, 0.5408, 0.7949], ["Ti", "4a", 0, 0, 0], ["Ti", "8c", 0.0005, 0.0082, 0.8578], ["O", "8c", 0.0644, 0.5193, 0.2877], ["O", "8c", 0.0736, 0.5175, 0.5704], ["O", "8c", 0.2104, 0.7125, 0.1512], ["O", "8c", 0.2107, 0.7081, 0.8692], ["O", "8c", 0.2093, 0.7095, 0.9891]], "relaxed_in": "r²SCAN", "starting_structure": "a calculated one from the Materials Project"}, "values": {"formation_energy_with_its_atom_put_in_its_element_eV": 14.0, "element_as": "ω-Ti (space group P6/mmm, lower in r²SCAN than its usual form)", "change_of_net_moment_muB": 0.0}, "ground_state": {"method": "r²SCAN", "program": "dft", "energy_above_hull_meV_per_atom": 7, "magnetic_order": "none"}, "notes_on_the_results": {"notes": ["Of the sites that DFT relaxed, the cheapest is Ti2. With no atom moved, it would take 18.91 eV in a run without spin, and perhaps far less with spin.", "Relaxing moves the nearest atoms: 6 O by between 1.11 Å inwards and 0.25 Å outwards. That counts only the distance from the site, and the whole move is up to 1.60 Å. The distances that shorten by 0.4 Å or more, to under 3.6 Å, are 2 Ca–O from 3.09 to 2.62 Å, 2 O–O from 2.75 to 1.45 Å, 1 Ca–O from 4.67 to 3.10 Å, 2 Ca–O from 4.61 to 3.29 Å, 1 O–Ti from 4.10 to 3.42 Å, 1 O–O from 2.78 to 2.35 Å and 2 more, which may include new bonds.", "The crystal's gap in r²SCAN is 2.87 eV, and the vacancy leaves no level deep in it, and no free electrons or holes. Its filled levels lie up to about 0.3 eV above the valence band.", "A learned potential (PET-OMat) gave DFT its first guesses. It also pushed the atoms around this vacancy to look for other minima, and found six low ones. None of those led DFT to a clearly lower form. 19 further starting structures for DFT had a new bond or two between the vacancy's anions, or one anion moved into the empty site. One of the second kind gave the lowest form. Also relaxed: Ti1 from a starting structure with an anion in the empty site, 0.05 eV higher (its largest move is O's 1.59 Å, its shortest new contact is O–O at 1.44 Å and its highest filled level lies about 0.6 eV above the valence band); Ti2 from a starting structure with bonded anions, 0.15 eV higher (its largest move is O's 2.36 Å, its shortest new contact is O–O at 1.45 Å and its highest filled level lies about 0.9 eV above the valence band); Ti1 from a starting structure with bonded anions, 0.18 eV higher (its largest move is O's 1.56 Å, its shortest new contact is O–O at 1.44 Å and its highest filled level lies about 0.6 eV above the valence band); Ti2 from a pushed guess, 0.30 eV higher; Ti1 from a starting structure with bonded anions, 0.30 eV higher; Ti2 from another pushed guess, 0.33 eV higher; Ti2 from another pushed guess, 0.37 eV higher; Ti2 from a starting structure with bonded anions, 0.38 eV higher; Ti1 from a starting structure with bonded anions, 0.39 eV higher; Ti2 from another pushed guess, 0.41 eV higher; Ti1 from a starting structure with an anion in the empty site, 0.59 eV higher; Ti1 from a pushed guess, 0.62 eV higher; and 9 more."]}, "run_times": {"this_property": ["Choice of a supercell: 1 s on 16 vCPUs (Intel Xeon).", "The learned potential PET-OMat, relaxations of a supercell with a vacancy (271 atoms, 2 defect positions): 10 min on 16 vCPUs (AMD EPYC).", "r²SCAN relaxation in a fixed cell, 38 runs (3 k-points): from 2.4 min (271 atoms, 7 steps) to 18 min (271 atoms, spin-polarised, 14 steps) on 16 vCPUs (AMD EPYC), summing to 5.0 h.", "r²SCAN single point, 68 runs: from 1.8 min to 8.5 min (both of those: 271 atoms, 3 k-points, spin-polarised) on 16 vCPUs (AMD EPYC), summing to 4.7 h.", "r²SCAN single point (68 atoms, 12 k-points): 26 s on 4 vCPUs (Intel Xeon 6975P-C).", "r²SCAN single point (68 atoms, 36 k-points): 83 s on 16 vCPUs (Intel Xeon).", "r²SCAN single point, 7 runs (271 atoms, 3 k-points, spin-polarised): 24 to 33 min each on 16 vCPUs (AMD EPYC), summing to 3.2 h.", "Together these used 210 vCPU-hours.", "Its runs, timed or not, include those on the perfect crystal, but not any shared ones behind its element's energy."]}}